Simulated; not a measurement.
{"layers_of": "NH", "formula": "HN", "series": "Only the coverage changes.", "face": "η₂-CuAl(001)", "about": "Part of a network of reactions for the thermal atomic layer deposition of CuAl on itself. The slab was cut from the crystal at rev-vdW-DF2's lattice (a = 12.064, b = 4.085, c = 6.914 Å), and is 11.3 Å thick, with its lowest 70% of atoms held and Al and Cu outermost. That cell is monoclinic, with β = 124.9°. In rev-vdW-DF2 it had the lowest surface energy of 43 endings of 6 low-index faces that aren't polar, each in its smallest cell, at chemical potentials midway between those of the film's equilibria with its two neighbouring solids. In rev-vdW-DF2's tests of this slab with Cl, CO and an adatom, a finer k-mesh than the energies' moved an energy of adsorption by up to 0.02 eV (1.6%), a wider cell (where the site was the same) by 0.01 eV (1.1%), and more held layers by 0.05 eV (3.6%), where the percentages are of those energies' mean size. The film is taken to be this form of the crystal, though it may grow in another, or be amorphous.", "method": "Plane-wave PAW DFT in our DFT code. rev-vdW-DF2 made the structures and vibrations, from starts that learned potentials proposed, and r²SCAN+rVV10, optB88-vdW and RPBE are single points on those structures. optB88-vdW is close kin to rev-vdW-DF2, so their agreement shows little. RPBE has no dispersion, so it binds large fragments too weakly, to the slab and to each other. A star marks what is adsorbed. Energies are electronic, with no zero-point energy unless they say so. PET-MAD ran with D3 dispersion. The slab is Al60Cu55, with its lowest 80 atoms held, in a cell of 1.23 nm² by 27.5 Å, with a dipole correction. Its k-mesh is 2×2 shifted for structures and 3×3 shifted for energies, which are extrapolated from a Gaussian smearing of 0.2 eV. Each energy had a search for lower electronic states. rev-vdW-DF2's also tested for a magnet, and the other methods have spin only where it found one. Each layer is the lowest that was found with every copy whole and touching the slab, and with no atom of the slab over about 1.8 Å from its site. It has to repeat with the cell, so an order that doesn't fit is missed. Copies may not come within bonding distance, of about 1.25 single bonds, except by metal, Si or B atoms, or as bare P. Nothing here tests a layer against breaking up, or against a compound of the film.", "known_errors": ["Against 9 binding energies of H, O and small molecules on Ru, Rh and Ir, derived from measurements, the mean absolute error was 0.33 eV (29% of the mean size) in rev-vdW-DF2, 0.49 (43%) in r²SCAN+rVV10, 0.33 (29%) in optB88-vdW and 0.29 (25%) in RPBE. In rev-vdW-DF2, all of them were too strong. RPBE's error is mostly that of NH₃ and two alkanes, which it binds too weakly or not at all. In rev-vdW-DF2, 7 differences between them of over 0.2 eV (0.61 on average) were 25% off, and 100% had the right sign. So rev-vdW-DF2 missed our pass mark (0.2 eV and 25%, with differences under 50% off and 85% right in sign). Trends between faces are barely tested. No measured case had a halogen, a precursor or a large ligand, or was on Mo or a compound.", "Against the 7 densest layers seen in vacuum on Ru and Rh, the mean absolute error was 0.10 of a layer (17% of the mean size) in rev-vdW-DF2, 0.14 (23%) in r²SCAN+rVV10, 0.10 (17%) in optB88-vdW and 0.08 (14%) in RPBE. Ours end where one more molecule binds by under 30 kT, partly at assumed temperatures, and Cl's and Br's were 56% and 31% too dense in rev-vdW-DF2, though slow sticking may limit the measured ones. Against 2 measured falls of binding with coverage on Ru, the mean absolute error was 0.18 eV (41% of the mean size) in rev-vdW-DF2, 0.15 (34%) in r²SCAN+rVV10, 0.18 (40%) in optB88-vdW and 0.07 (16%) in RPBE. So rev-vdW-DF2 met our pass mark (20% in the layers, and 0.2 eV and 50% in the falls). No measured case was of a large ligand, or on Mo or a compound.", "For 42 random fragments and faces, a search twice as long from another seed differed by 0.010 eV a copy on average over 216 counts (4% of their mean change with coverage), and 0.24 at worst, where no atom of the slab had moved by over 0.8 Å. Where one had, it was 0.037 eV a copy on average over 69 counts (11% of their mean change with coverage), and 0.23 at worst.", "In 54 random cases with no spin in the narrower cells, VASP's r²SCAN+rVV10 gave the changes in a copy's mean energy with coverage within 0.011 eV of this program's on average (2.4% of their mean size), and 0.05 eV at worst."], "search": "At each count the learned potential PET-MAD began 80 to 96 relaxations, of ordered and random arrangements and of changes to the lowest. Another learned potential also ranked the lowest, with short anneals. DFT relaxed up to 4 of each count, and a lower one may exist.", "reaction": "NH3(g) → NH* + H2(g)", "how_to_read": "A further copy's energy is the mean for those added since the row before. Structures have z from the clean slab's highest atom. Distances between copies leave out H. Only the last listed copy vibrates, with everything else still, and it needn't be a typical one.", "clean_face_in_rev-vdW-DF2": {"sides_Å": [[11.86, 0.0], [-5.73, 10.39]], "repeats_of_its_smallest_cell": 5, "work_function_eV": 4.09, "highest_atoms_Å": "Cu -0.30 7.53 -1.24; Cu -3.82 9.61 -1.24; Cu 3.22 5.45 -1.24; Cu 6.74 3.37 -1.24; Cu 10.25 1.30 -1.24; Cu 7.70 0.99 -1.13; Cu 4.18 3.06 -1.13; Cu 5.49 9.30 -1.13; Cu -2.85 7.22 -1.13; Cu 0.66 5.14 -1.13; Al -1.62 9.31 -0.19; Al 0.59 1.00 -0.19; Al 1.90 7.24 -0.19; Al 5.42 5.16 -0.19; Al 8.94 3.08 -0.19; Cu 0.84 9.46 -0.05; Cu 3.05 1.15 -0.05; Cu 4.36 7.38 -0.05; Cu 7.88 5.30 -0.05; Cu -0.47 3.23 -0.05; Al 5.52 1.32 0.00; Al 2.00 3.39 0.00; Al 3.31 9.63 0.00; Al 6.83 7.55 0.00; Al -1.51 5.47 0.00"}, "layers": [{"copies": 1, "per_nm²": 0.8, "each_further_copy_eV": {"rev-vdW-DF2": -0.3, "r²SCAN+rVV10": -0.33, "optB88-vdW": -0.41, "RPBE": 0.15, "range": "0.56 eV, 188% of their mean size (0.11 eV without RPBE)", "signs": "differ, but only by RPBE's"}, "in_rev-vdW-DF2": {"copies_by_their_bonds": {"N to 2 Al and 2 Cu": 1}, "bonds_to_the_slab_Å": {"N–Al": "1.88 to 1.89", "N–Cu": "2.30"}, "mean_bader_charge_e": -1.45, "work_function_eV": 3.83, "largest_move_of_a_slab_atom_Å": 0.23, "the_last_copy's_wavenumbers_cm-1": "130 451 515 589 825 3392", "structure_Å": "N 2.59 8.39 0.96; H 2.57 8.37 1.98"}}, {"copies": 3, "per_nm²": 2.4, "mean_of_all_copies_eV": {"rev-vdW-DF2": -0.45, "r²SCAN+rVV10": -0.45, "optB88-vdW": -0.58, "RPBE": -0.02}, "in_rev-vdW-DF2": {"copies_by_their_bonds": {"N to 2 Al": 1, "N to 2 Al and 2 Cu": 1, "N to 2 Al and 1 Cu": 1}, "bonds_to_the_slab_Å": {"N–Al": "1.84 to 1.92", "N–Cu": "2.17 to 2.21"}, "to_the_nearest_other_copy_Å": "3.27 to 4.38", "mean_bader_charge_e": -1.47, "work_function_eV": 3.67, "largest_move_of_a_slab_atom_Å": 0.9, "the_last_copy_is_bonded": "N to 2 Al and 1 Cu", "the_last_copy's_wavenumbers_cm-1": "184 467 512 531 802 3405", "structure_Å": "N -5.06 9.24 1.50; H -5.52 9.13 2.41; N 1.29 2.01 0.92; H 1.37 2.10 1.94; N -2.43 4.33 1.00; H -2.46 4.32 2.02"}}, {"copies": 5, "per_nm²": 4.1, "mean_of_all_copies_eV": {"rev-vdW-DF2": -0.55, "r²SCAN+rVV10": -0.56, "optB88-vdW": -0.7, "RPBE": -0.14}, "in_rev-vdW-DF2": {"copies_by_their_bonds": {"N to 2 Al": 2, "N to 2 Al and 2 Cu": 2, "N to 2 Al and 1 Cu": 1}, "bonds_to_the_slab_Å": {"N–Al": "1.84 to 1.94", "N–Cu": "2.13 to 2.29"}, "to_the_nearest_other_copy_Å": "3.22 to 4.37", "mean_bader_charge_e": -1.48, "work_function_eV": 3.44, "largest_move_of_a_slab_atom_Å": 0.84, "the_last_copy_is_bonded": "N to 2 Al and 2 Cu", "the_last_copy's_wavenumbers_cm-1": "262 384 539 718 898 3298", "structure_Å": "N 0.09 6.23 1.51; H 0.11 6.14 2.52; N 1.47 2.05 0.97; H 1.45 2.04 1.99; N 2.51 8.33 0.91; H 2.52 8.48 1.93; N 7.13 2.01 1.47; H 7.14 1.91 2.49; N 9.53 4.20 0.91; H 9.56 4.19 1.94"}}, {"copies": 8, "per_nm²": 6.5, "mean_of_all_copies_eV": {"rev-vdW-DF2": -0.65, "r²SCAN+rVV10": -0.66, "optB88-vdW": -0.8, "RPBE": -0.23}, "in_rev-vdW-DF2": {"copies_by_their_bonds": {"N to 2 Al": 3, "N to 2 Al and 2 Cu": 2, "N to 2 Al and 1 Cu": 2, "N to 3 Al": 1}, "bonds_to_the_slab_Å": {"N–Al": "1.82 to 1.99", "N–Cu": "2.05 to 2.16"}, "to_the_nearest_other_copy_Å": "3.06 to 3.22", "mean_bader_charge_e": -1.49, "work_function_eV": 3.54, "largest_move_of_a_slab_atom_Å": 1.38, "the_last_copy_is_bonded": "N to 2 Al and 2 Cu", "the_last_copy's_wavenumbers_cm-1": "286 393 547 733 884 3301", "structure_Å": "N 0.06 6.19 1.43; H 0.19 5.84 2.39; N 3.69 4.35 1.57; H 3.48 5.04 2.29; N 8.99 1.08 1.58; H 9.80 1.22 2.19; N 9.51 4.11 0.95; H 9.67 4.17 1.97; N 6.36 5.91 1.04; H 6.63 6.14 2.01; N 1.52 2.14 0.91; H 1.56 1.94 1.92; N 6.42 2.74 1.45; H 6.32 2.46 2.44; N 2.36 8.45 0.91; H 2.34 8.49 1.94"}}, {"copies": 10, "per_nm²": 8.1, "mean_of_all_copies_eV": {"rev-vdW-DF2": -0.71, "r²SCAN+rVV10": -0.72, "optB88-vdW": -0.86, "RPBE": -0.25}, "in_rev-vdW-DF2": {"copies_by_their_bonds": {"N to 2 Al and 1 Cu": 5, "N to 2 Al": 2, "N to 3 Al": 2, "N to 2 Al and 2 Cu": 1}, "bonds_to_the_slab_Å": {"N–Al": "1.85 to 2.01", "N–Cu": "2.12 to 2.32"}, "to_the_nearest_other_copy_Å": "3.06 to 3.40", "mean_bader_charge_e": -1.51, "work_function_eV": 3.06, "largest_move_of_a_slab_atom_Å": 1.04, "the_last_copy_is_bonded": "N to 2 Al and 1 Cu", "the_last_copy's_wavenumbers_cm-1": "209 428 563 596 909 3313", "structure_Å": "N 6.16 6.24 0.98; H 6.17 6.22 2.02; N 0.17 6.05 1.19; H 0.46 5.41 1.94; N 1.02 2.25 0.97; H 0.99 2.30 2.00; N 6.49 2.95 1.45; H 6.37 2.75 2.46; N 2.78 8.21 0.97; H 2.84 8.21 2.00; N 6.52 9.31 1.18; H 5.81 9.24 1.93; N -2.34 4.25 0.98; H -2.35 4.24 2.02; N 9.25 1.20 0.91; H 9.97 1.27 1.64; N -2.68 7.51 1.41; H -2.56 7.71 2.41; N 3.62 4.53 0.91; H 3.33 5.19 1.64"}}, {"copies": 11, "per_nm²": 8.9, "mean_of_all_copies_eV": {"rev-vdW-DF2": -0.69, "r²SCAN+rVV10": -0.72, "optB88-vdW": -0.84, "RPBE": -0.23}, "in_rev-vdW-DF2": {"copies_by_their_bonds": {"N to 2 Al and 1 Cu": 4, "N to 2 Al and 2 Cu": 3, "N to 3 Al": 2, "N to 2 Al": 2}, "bonds_to_the_slab_Å": {"N–Al": "1.84 to 2.00", "N–Cu": "2.02 to 2.31"}, "to_the_nearest_other_copy_Å": "3.08 to 3.27", "mean_bader_charge_e": -1.49, "work_function_eV": 3.04, "largest_move_of_a_slab_atom_Å": 1.08, "the_last_copy_is_bonded": "N to 2 Al and 1 Cu", "the_last_copy's_wavenumbers_cm-1": "219 408 558 595 926 3309", "structure_Å": "N 7.95 1.40 1.41; H 8.06 1.60 2.42; N -0.62 6.99 1.43; H -0.73 6.80 2.44; N 2.39 8.48 1.00; H 2.51 8.37 2.02; N 0.99 2.28 0.96; H 0.88 2.41 1.98; N 4.95 10.26 1.41; H 5.20 9.65 2.19; N 2.23 5.40 0.89; H 2.94 5.50 1.63; N 6.34 6.12 0.96; H 6.51 6.08 1.98; N -2.26 4.21 0.93; H -2.25 4.22 1.96; N 4.96 -0.05 1.00; H 4.80 0.01 2.02; N 5.28 3.06 1.41; H 4.63 2.98 2.19; N -3.39 8.71 0.89; H -3.64 9.38 1.63"}}, {"copies": 12, "per_nm²": 9.7, "mean_of_all_copies_eV": {"rev-vdW-DF2": -0.67, "r²SCAN+rVV10": -0.69, "optB88-vdW": -0.83, "RPBE": -0.21}, "in_rev-vdW-DF2": {"copies_by_their_bonds": {"N to 2 Al and 1 Cu": 10, "N to 3 Al": 2}, "bonds_to_the_slab_Å": {"N–Al": "1.86 to 2.00", "N–Cu": "2.02 to 2.27"}, "to_the_nearest_other_copy_Å": "2.90 to 3.30", "mean_bader_charge_e": -1.49, "work_function_eV": 3.02, "largest_move_of_a_slab_atom_Å": 1.58, "the_last_copy_is_bonded": "N to 2 Al and 1 Cu", "the_last_copy's_wavenumbers_cm-1": "260 398 613 674 943 3348", "structure_Å": "N -1.44 3.98 1.47; H -0.56 3.81 1.99; N 10.12 0.65 1.53; H 10.08 0.39 2.53; N 5.46 0.43 0.92; H 5.18 0.16 1.87; N 5.44 6.59 1.32; H 5.14 7.07 2.18; N 2.40 5.12 1.49; H 2.18 5.04 2.50; N 1.27 2.00 0.98; H 1.73 1.83 1.89; N 2.49 8.37 0.90; H 2.51 8.47 1.93; N -4.69 9.32 1.01; H -3.88 9.53 1.62; N -0.17 6.91 0.92; H -0.30 7.73 1.54; N -3.39 6.34 1.36; H -3.68 5.88 2.24; N 7.70 3.02 1.18; H 7.57 3.51 2.08; N 4.74 3.35 1.19; H 4.02 2.86 1.73"}}, {"copies": 13, "per_nm²": 10.6, "mean_of_all_copies_eV": {"rev-vdW-DF2": -0.61, "r²SCAN+rVV10": -0.6, "optB88-vdW": -0.77, "RPBE": -0.13}, "in_rev-vdW-DF2": {"copies_by_their_bonds": {"N to 2 Al and 1 Cu": 10, "N to 3 Al": 3}, "bonds_to_the_slab_Å": {"N–Al": "1.86 to 2.09", "N–Cu": "2.00 to 2.30"}, "to_the_nearest_other_copy_Å": "2.62 to 3.25", "mean_bader_charge_e": -1.5, "work_function_eV": 3.07, "largest_move_of_a_slab_atom_Å": 1.44, "the_last_copy_is_bonded": "N to 2 Al and 1 Cu", "the_last_copy's_wavenumbers_cm-1": "331 406 659 733 943 3356", "structure_Å": "N 1.27 2.21 1.02; H 0.85 2.34 1.95; N 9.58 4.33 1.06; H 9.19 4.67 1.95; N -0.27 6.95 1.50; H -0.24 6.71 2.51; N 9.52 1.16 0.77; H 10.25 1.20 1.50; N 2.46 5.32 0.87; H 3.26 5.60 1.46; N 4.33 3.15 1.60; H 4.25 3.38 2.61; N 6.28 9.43 1.01; H 5.51 9.52 1.68; N -3.10 7.63 1.16; H -2.95 6.75 1.67; N 2.86 8.20 0.96; H 3.09 8.07 1.96; N 6.95 2.90 1.67; H 7.09 2.95 2.70; N -1.62 10.39 1.54; H -2.51 10.55 2.04; N 5.88 6.17 1.13; H 5.59 6.32 2.11; N 6.74 0.05 1.44; H 6.43 -0.70 2.08"}}], "denser_layers": "With 15 copies DFT's relaxations left no such layer: one of the slab's atoms left its site (3 starts). So the last row is where the search ended, and a real layer may saturate before or after it.", "unevenness": "In rev-vdW-DF2 these counts lie above patches of a thinner and a denser layer: 3 (0.78 eV a cell), 5 (0.76 eV a cell), 8 (0.44 eV a cell). Either the copies gather into islands, or the denser layer rebuilds the face, or the cell or the search missed a lower arrangement.", "lower_structures": ["In rev-vdW-DF2, with 11 in the cell, a start in which one of the slab's atoms left its site ended 0.38 eV a cell lower, so that layer is at best metastable."], "doubts": ["Some of these results are doubtful; see the notes after them."], "notes_on_the_results": {"doubts": ["With 3, 5, 8, 10, 11, 12, 13 in the cell, atoms of the slab move by up to 1.6 Å, which the listed structures don't show. So those energies include a lifting of atoms or a rebuilding of the face, which wasn't searched for itself. They can lie several eV a cell above the lowest, so no further copy's energy is listed between such a row and the next."]}, "run_times": ["a search for a fragment's layers with the learned potential PET-MAD (155 atoms): 4,986 s on 16 vCPUs (Intel Xeon).", "anneals by molecular dynamics, and relaxations with a learned potential, and not DFT, 10 runs (117 to 147 atoms): 95 to 144 s each on one shared H100.", "relaxations with a learned potential, and not DFT, 10 runs (117 to 147 atoms): 1 to 4 s each on one shared H100.", "rev-vdW-DF2 relaxation of a slab in our DFT code, 36 runs (115 to 147 atoms): 63 to 903 s each on 16 vCPUs (AMD EPYC, Intel Xeon).", "rev-vdW-DF2 single point on a slab in our DFT code, with a search for lower electronic states, 10 runs (115 to 141 atoms): 61 to 716 s each on 16 vCPUs (AMD EPYC, Intel Xeon).", "r²SCAN+rVV10 single point on a slab in our DFT code, with a search for lower electronic states, 9 runs (115 to 141 atoms): 171 to 1,627 s each on 16 vCPUs (AMD EPYC, Intel Xeon).", "optB88-vdW single point on a slab in our DFT code, with a search for lower electronic states, 9 runs (115 to 141 atoms): 51 to 266 s each on 16 vCPUs (AMD EPYC, Intel Xeon).", "RPBE single point on a slab in our DFT code, with a search for lower electronic states, 9 runs (115 to 141 atoms): 43 to 122 s each on 16 vCPUs (AMD EPYC, Intel Xeon).", "rev-vdW-DF2 force constants of an adsorbate by finite differences in our DFT code, 8 runs (117 to 141 atoms): 238 to 943 s each on 16 vCPUs (AMD EPYC, Intel Xeon)."]}